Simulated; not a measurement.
{"formula": "ScZrIn", "space_group": "P6_3/mmc", "property": "Bader charges", "method": {"name": "r²SCAN, with Bader's analysis of the density", "program": "our DFT code", "known_error": "In our tests on over 100 crystals, our DFT code's and VASP's mean charges of an element differed by 0.01 e in the median, and by about 0.3 e at most, in perchlorates, where our DFT code's match a calculation with all the electrons."}, "notes": ["A Bader charge is not an oxidation state: in a salt it's usually smaller, and in an alloy it also counts how the atoms share the space.", "Our own script averages the atoms' charges, and gives any maximum of the density on a bond between two like atoms of a non-metal or metalloid to those atoms.", "Electrons between the atoms, as in an electride, count as an atom's unless the density has a maximum there.", "The remaining notes are on the crystal's structure and ground state.", "r²SCAN can give a metal moments that are too large, or that the real one lacks, and can choose the wrong order."], "caution": "The crystal's structure or ground state is in some doubt; see the notes after the results.", "values": {"mean_charges_e": {"Sc": 1.33, "Zr": 0.52, "In": -1.85}, "mean_basin_volumes_Å3": {"Sc": 13.0, "Zr": 22.0, "In": 33.2}}, "structure": {"cell": {"a": 5.029, "c": 6.224}, "sites": [["Sc", "2c", "1/3", "2/3", 0.25], ["Zr", "2a", 0, 0, 0], ["In", "2d", "1/3", "2/3", 0.75]], "relaxed_in": "r²SCAN", "starting_structure": "a calculated one from the Alexandria database"}, "ground_state": {"method": "r²SCAN", "program": "our DFT code", "energy_above_hull_meV_per_atom": 1, "magnetic_order": "antiferromagnetic"}, "notes_on_the_results": {"notes": ["The remaining notes are on the crystal's structure and ground state.", "A non-collinear magnetic order, of which none was calculated, is likely to be lower.", "In its magnetic order, a distortion strains the crystal by up to 0.8%, which is averaged out in the structure that is given."]}, "run_times": {"this_property": ["Our DFT code, r²SCAN single point with Bader charges (12 atoms, 400 k-points, spin-polarised): 35 s on 16 vCPUs (AMD EPYC)."]}}